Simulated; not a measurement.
{"material": "Pnma ZrPtGe(001) on Fm-3m LaH₂(111)", "family": "joints between two conductors", "design": {"substrate": "LaH2", "film": "ZrPtGe", "fit": 1}, "method": "One abrupt interface between two stoichiometric slabs in vacuum, at 0 K, with the film strained to the substrate. Indices are on the axes of each space group's standard setting. Each crystal was relaxed beforehand in r²SCAN+rVV10 in VASP. The learned potential PET-MAD ranked its faces and endings, and with D3 chose the arrangement, and but for magnetic metals and some other magnets set the film's thinning and inner displacements and each slab's far face, which DFT holds as they are. r²SCAN+rVV10 in our DFT code (PAW, 480 eV, dipole correction) relaxed up to 6 Å on each side of the interface, and the same atoms of each slab alone, for up to three pairs of endings. The values are those of the pair with the highest work of separation less the cost of its two cuts, which is the potential's less what the bare slabs gain in DFT.", "check_against_measurements": {"summary": "The works were compared with published values for 30 pairs. The 6 pairs of solid elements, whose values rest on estimated surface energies, were 0.27 J/m² off (root mean square), but the 24 of a metal on a carbide, nitride or boride, mostly measured as liquid drops and then raised by 28% (the median by which the solid metals' calculated surface energies exceed their liquids' measured surface tensions), were 1.3 J/m² too high on average, and their differences hardly beat predicting none (1.15 against 1.26 J/m²). The work functions of 41 faces, nearly all of elements, were 0.31 eV off, and 0.11 eV too low on average. Works between other compounds, and the distance, are unchecked. About a fifth of the library was added after this comparison: most of its magnets, ordered alloys and semimetals, every crystal of over 24 atoms, and those with Pr, Nd or a noble gas.", "properties": {"work of separation": {"bar": "missed, with an error in a change of 1.18 J/m², against a bar of 0.45 and 1.44 for predicting no change", "least_change_taken_as_resolved": "1.45 J/m²"}, "contact potential": {"bar": "missed, with an error in a change of 0.41 eV, against a bar of 0.30 and 0.82 for predicting no change", "least_change_taken_as_resolved": "0.45 eV"}}}, "warnings": ["Nothing tests how far the two crystals would react in time, or whether this interface could be grown. Other faces, endings or oxygen contents can give very different values."], "substrate": {"formula": "LaH2", "space_group": "Fm-3m", "lattice_lengths_A": [5.651, 5.651, 5.651], "face": "(111)", "cells_in_the_ending": 1, "outer_planes_before_relaxing": "H, La at 0.8 Å, H at 1.6 Å", "on_the_relaxed_bare_face": "each element's outermost atom lies at a depth of 0.0 Å for H and 0.9 Å for La", "bare_work_function_eV": 2.49}, "film": {"formula": "ZrPtGe", "space_group": "Pnma", "lattice_lengths_A": [6.677, 3.977, 7.685], "face": "(001)", "cells_in_the_ending": 1, "outer_planes_before_relaxing": "Pt, Ge at 0.4 Å, Zr at 0.9 Å, Zr at 1.9 Å", "on_the_relaxed_bare_face": "each element's outermost atom lies at a depth of 0.0 Å for Pt, 0.1 Å for Ge and 0.7 Å for Zr", "note": "The lattice lengths are the unstrained crystal's, and the bare levels the strained film's.", "bare_work_function_eV": 4.47}, "fit": "1 cell of ZrPtGe(001) on 2 of LaH₂(111), with [010] along [10-1], in 27.7 Å² and 42 atoms; the film is strained by +3.7% and +0.5% in the plane and −1.4% along its normal", "values": {"work_of_separation_J_per_m2": 2.84, "shortest_distance_across_A": 1.73, "contact_potential_eV": 1.98}, "standard_errors": {}, "definitions": {"work_of_separation_J_per_m2": "The energy to part the interface into two relaxed slabs, with the film still strained.", "shortest_distance_across_A": "The shortest distance between an atom of the substrate and one of the film.", "contact_potential_eV": "The film's work function less the substrate's, on the bare faces that join."}, "search": ["the learned potential PET-MAD, with D3's dispersion, relaxed 48 placings of 3 pairs of endings, and has a work of separation of 2.80 J/m² for this one", "LaH₂ ends, before relaxing and in one cell of its face, in H, La at 0.8 Å, H at 1.6 Å", "ZrPtGe ends, before relaxing and in one cell of its face, in Pt, Ge at 0.4 Å, Zr at 0.9 Å, Zr at 1.9 Å"], "other_endings": ["in the same DFT with ZrPtGe ending in Ge, Zr at 0.5 Å, Zr at 1.5 Å, Ge at 2.0 Å, which ranks 0.80 J/m² behind: contact potential +1.56 eV and work of separation 2.05 J/m², with a bare work function of 4.05 eV for ZrPtGe and Zr–H nearest across (its joined cell's furthest atom, of H, moved 2.21 Å; less sure, for a rearranged joined cell)"], "bonding": "shortest distance across 1.73 Å (Pt–H, the film's atom first); contacts within 1.17 times their covalent radii and 0.7 Å of both atoms' shortest: Pt–H 3.6 per nm² at 1.73 Å, Zr–H 3.6 per nm² at 2.09 Å, Ge–La 10.8 per nm² at 3.21–3.47 Å, Zr–La 3.6 per nm² at 3.82 Å", "structure": {"cell_A": [[3.996, 0.0, 0.0], [0.0, 6.921, 0.0], [0.0, 0.0, 35.84]], "symbols": "H La H H La H H La H H La H H La H H La H H La H H La H Pt Ge Zr Zr Ge Pt Pt Ge Zr Zr Ge Pt Pt Ge Zr Zr Ge Pt", "substrate_atoms": 24, "positions_from_the_learned_potential_A": [[3.99, 2.31, 6.54], [3.99, 6.92, 7.43], [1.99, 1.15, 8.15], [4.0, 0.0, 9.77], [2.0, 1.15, 10.62], [0.0, 2.31, 11.44], [2.0, 1.15, 13.07], [0.01, 2.31, 13.89], [0.0, 6.91, 14.62], [0.01, 2.39, 16.31], [0.02, 0.09, 17.07], [2.01, 0.92, 18.01], [1.99, 5.77, 6.54], [2.0, 3.46, 7.43], [3.99, 4.61, 8.15], [2.0, 3.46, 9.77], [0.0, 4.61, 10.62], [2.0, 5.77, 11.44], [0.0, 4.61, 13.07], [2.0, 5.75, 13.86], [2.0, 3.47, 14.75], [2.01, 5.73, 16.27], [2.01, 3.41, 17.31], [0.01, 4.71, 17.6], [0.03, 1.39, 29.3], [0.02, 5.69, 29.3], [2.02, 3.86, 28.65], [2.02, 0.23, 27.8], [0.02, 2.35, 27.09], [0.02, 5.0, 26.73], [2.02, 3.05, 25.8], [2.02, 5.71, 25.36], [0.02, 0.72, 24.88], [0.02, 4.18, 23.86], [2.02, 2.24, 23.4], [2.02, 6.5, 22.96], [0.02, 1.54, 22.0], [0.02, 5.82, 21.61], [2.02, 3.82, 21.1], [2.02, 0.49, 20.06], [0.02, 2.39, 19.59], [0.01, 5.02, 19.31]], "relaxed_positions_A": [[3.99, 2.31, 6.54], [3.99, 6.92, 7.43], [1.99, 1.15, 8.15], [4.0, 0.0, 9.77], [2.0, 1.15, 10.62], [0.0, 2.31, 11.44], [2.0, 1.15, 13.07], [0.0, 2.33, 13.91], [0.0, 6.92, 14.62], [0.01, 2.41, 16.34], [0.01, 0.09, 17.04], [2.01, 0.87, 18.03], [1.99, 5.77, 6.54], [2.0, 3.46, 7.43], [3.99, 4.61, 8.15], [2.0, 3.46, 9.77], [0.0, 4.61, 10.62], [2.0, 5.77, 11.44], [0.0, 4.61, 13.07], [2.0, 5.77, 13.86], [2.0, 3.48, 14.79], [2.01, 5.74, 16.28], [2.01, 3.43, 17.34], [0.01, 4.72, 17.61], [0.02, 1.38, 29.33], [0.01, 5.68, 29.33], [2.01, 3.85, 28.68], [2.01, 0.22, 27.83], [0.01, 2.34, 27.12], [0.01, 4.99, 26.76], [2.01, 3.04, 25.82], [2.01, 5.7, 25.39], [0.01, 0.71, 24.91], [0.01, 4.19, 23.88], [2.01, 2.24, 23.43], [2.01, 6.48, 22.96], [0.01, 1.55, 22.03], [0.01, 5.81, 21.62], [2.01, 3.82, 21.14], [2.01, 0.46, 20.07], [0.01, 2.39, 19.63], [0.01, 5.07, 19.29]], "largest_force_eV_per_A": 0.058}, "run_times": ["structure search with the learned potential PET-MAD and D3 (42 atoms): 148 s on 16 vCPUs (AMD EPYC).", "r²SCAN+rVV10 relaxation of a slab in our DFT code, 5 runs (18 to 42 atoms): 21 to 76 s each on 16 vCPUs (Intel Xeon).", "r²SCAN+rVV10 single point of a slab in our DFT code, 5 runs (18 to 42 atoms): 16 to 88 s each on 16 vCPUs (AMD EPYC, Intel Xeon)."]}